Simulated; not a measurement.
{"formula": "K2LiHoCl6", "space_group": "P2_1/c", "property": "refractive index and optical absorption", "method": {"name": "r²SCAN+rVV10 by independent particles, moved to HSE06's gap, without excitons, local fields, phonons or spin–orbit coupling", "program": "our DFT code", "known_error": "We have no test with 4f electrons held in the core, and in our tests on 54 other crystals with direct gaps over 1.2 eV, it missed the refractive index measured below the gap by 3% on average."}, "notes": ["The 4f electrons of Ho are held in the core, so every transition from or to them is missing, and the real crystal can absorb light below these onsets.", "The onsets rest on HSE06's gap, which is too narrow in such halides, and leave out excitons, which lower a real edge and so take back part of that error. In our tests on five, that gap lay from 1.5 eV under the measured edge of absorption to 0.3 above it.", "The remaining notes are on the crystal's structure and ground state.", "Ho is calculated as trivalent, with its 4f electrons held in the core, so their moment and levels are left out. Its PAW file is pslibrary's, regenerated with an added f projector that was set by agreement with VASP.", "The gap in r²SCAN+rVV10 is usually too narrow, but the 4f levels that are left out, above all Pr's and Tb's, can really lie inside a wide gap, and make the real one narrower still."], "structure": {"cell": {"a": 7.011, "b": 7.257, "c": 12.199, "beta": 124.69}, "sites": [["K", "4e", 0.2308, 0.0626, 0.7488], ["Li", "2a", 0, 0, 0], ["Ho", "2d", 0.5, 0, 0.5], ["Cl", "4e", 0.1576, 0.2039, 0.4587], ["Cl", "4e", 0.2589, 0.7022, 0.4603], ["Cl", "4e", 0.3259, 0.0137, 0.2462]], "relaxed_in": "r²SCAN+rVV10", "starting_structure": "a calculated one from the Alexandria database"}, "values": {"refractive_index_at_long_wavelengths": 1.68, "electronic_permittivity": 2.83, "refractive_index_at_589_nm": 1.71, "birefringence_at_long_wavelengths": 0.003, "birefringence_at_589_nm": 0.003, "abbe_number": 45, "onset_of_direct_absorption_at_1_per_μm_eV": 6.92, "onset_above_band_gap_eV": 0.04, "onset_of_direct_absorption_at_10_per_μm_eV": 7.0, "direct_absorption_at_589_nm_per_μm": 0, "efficiency_of_an_ideal_solar_cell_0.5_μm_thick_by_direct_absorption_percent": 0.0}, "ground_state": {"method": "r²SCAN+rVV10", "program": "our DFT code", "energy_above_hull_meV_per_atom": 15, "magnetic_order_without_4f_moments": "none"}, "notes_on_the_results": {"notes": ["Every transition is moved up by 0.91 eV, which makes the least direct gap 6.88 eV, as in HSE06. That is also its band gap.", "The transition across r²SCAN+rVV10's least direct gap, at Γ, is forbidden or nearly so: its Kane energy 2|p|²/m is under 0.01 eV. The first transition at that point whose mean Kane energy is 1 eV or more lies 0.08 eV higher.", "The polarisations' onsets lie close together: their spread, from where one reaches 1 per μm to where all do, is 0.03 eV.", "Up to 14 eV, the mean ε₂, smoothed by 0.1 eV, has peaks of 4.7 at 7.2 eV and 5.2 at 10.2 eV."]}, "run_times": {"this_property": ["Our DFT code, HSE06 single point with band energies (20 atoms, 12 k-points, bands at 8 k-points): 1.9 min on 16 vCPUs (AMD EPYC).", "Our DFT code, r²SCAN+rVV10 single point with independent-particle optics (20 atoms, 36 k-points, 18-point k-mesh for the optics, 184 bands, k·p interpolation between the k-points): 17 s on 16 vCPUs (AMD EPYC).", "Our DFT code, r²SCAN+rVV10 single point with independent-particle optics (20 atoms, 36 k-points, 1 k-point for the optics, 69 empty bands): 11 s on 16 vCPUs (AMD EPYC).", "Together these used 38 vCPU-minutes."]}}